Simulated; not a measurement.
{"formula": "Li2TaNbO6", "space_group": "R3", "property": "barrier to an ion's migration", "of": {"ion": "Li", "charge": 1, "mechanism": "interstitial", "path": "the easiest that leads in all three directions"}, "method": {"name": "r²SCAN in a supercell, on paths from nudged elastic bands in the learned potential PET-MAD", "program": "The DFT code, with UPET 0.3.1 and ASE 3.30 for the paths", "known_error": "For insulators' own interstitials we have compared only four barriers with measurements, and plain r²SCAN was 0.2 to 0.4 eV too low for F in three fluorites, and 0.06 for Ag in AgBr."}, "notes": ["The barrier is the least energy, above the lowest form of one isolated interstitial, at which the hops that were found join into one network in three directions. The energy to make the interstitial, its binding to other defects, and zero-point motion are left out.", "The supercell has 80 atoms and repeats every 10.3 Å, with the crystal's lattice held. The interstitial is made by adding Li⁺, against a uniform background charge, so no polaron goes with it.", "The potential's own values, the hops' lengths, the neighbours at the saddle and the size corrections come from structures that the learned potential PET-MAD relaxed and DFT didn't. The potential was trained on r²SCAN, and has no notion of charge.", "Each energy has its own size correction, for the strain between the defect and its periodic copies, which the potential finds in a cell of 320 atoms.", "Fixed settings of the search for hops, unless a run says otherwise: BFGS relaxes the defect's forms to 0.015 eV/Å or for 150 steps, whichever comes first. A band starts with 5 to 9 images between its ends, and has springs of 1 eV/Å² and the improved tangent. FIRE moves it to 0.3 eV/Å or for 25 steps, and then, with its top image climbing and looser limits for the others, to 0.04 eV/Å or for 80 steps. A band that passes a resting place is split there. A top image that hasn't settled is then moved on its own, by BFGS. A hop is given up if its ends relax to other places, if over 0.12 eV/Å is left on its top image, or if an atom jumps over 2.2 Å between images. In a larger cell BFGS relaxes each form and saddle to 0.01 eV/Å or for 110 steps, with a saddle kept from moving along its band. Any band still running 120 minutes into the search is stopped, and so is any relaxation at 180 minutes.", "Fixed settings of DFT's correction of a hop: it takes up to 10 quasi-Newton steps, which start from the potential's force constants and move no atom over 0.2 Å. They end once the next is predicted to change the energy by under 0.02 eV, or 0.06 after the last that is allowed, and that change is added. A saddle whose first forces reach 0.15 eV/Å (rms) is also tested by a step off it, if any step is left.", "The values leave out spin–orbit coupling.", "The remaining notes are on the crystal's structure and ground state.", "In a wide-gap oxide of Ti, V, Nb, Ta, Mo or W, the gap in r²SCAN is typically 0 to 15% below the measured edge of absorption, by our tests."], "caution": "Some of these results are doubtful; see the notes after them.", "values": {"barrier_in_all_three_directions_eV": 0.81, "hops_calculated_in_DFT": [{"between": "form A and form B", "atoms_move_by_Å": [3.04, 1.6], "saddle_above_the_lowest_form_eV": 0.79}, {"between": "form A and form B", "atoms_move_by_Å": [3.04, 1.64], "saddle_above_the_lowest_form_eV": 0.81}], "energy_above_the_lowest_form_eV": {"form A": 0.0, "form B": 0.02}, "neighbours_of_the_ion_that_moves_farthest": {"at_the_limiting_saddle": "2 O at 1.72 to 1.76 Å, 3 more O at 2.04 to 2.49 Å and 2 Ta at 2.56 to 2.77 Å", "nearest_other_atom_there": "Li at 2.46 Å", "nearest_O_there_had_they_not_moved": "1.45 to 1.59 Å", "nearest_O_when_it_is_on_its_lattice_site": "6 at 2.05 to 2.24 Å"}, "size_correction_in_the_barrier_eV": -0.01, "by_the_learned_potential_alone": {"barrier_in_all_three_directions_eV": 0.8, "energies_along_the_limiting_hop_without_size_correction_eV": [0.0, 0.36, 0.8, 0.69, 0.42, 0.18, 0.02], "limiting_hop_bows_by_Å": 0.1}}, "structure": {"cell": {"a": 5.136, "c": 13.84}, "sites": [["Li", "3a", 0, 0, 0], ["Li", "3a", 0, 0, 0.4965], ["Ta", "3a", 0, 0, 0.7152], ["Nb", "3a", 0, 0, 0.2159], ["O", "9b", 0.0456, 0.3437, 0.7814], ["O", "9b", 0.0466, 0.7029, 0.2817]], "relaxed_in": "r²SCAN", "starting_structure": "an ordered model of a disordered alloy, made by putting other elements into a structure from the Materials Project or the Crystallography Open Database and relaxing it with the learned potential PET-OMat"}, "ground_state": {"method": "r²SCAN", "program": "dft", "energy_above_hull_meV_per_atom": 2, "magnetic_order": "none"}, "notes_on_the_results": {"notes": ["As the potential relaxes it, without DFT, the interstitial can rest in several forms. Form A is at (0.00, 0.00, 0.88), with 6 O at 2.03 to 2.12 Å and 1 Ta at 2.50 Å. Form B, which is 0.01 eV higher, is at (0.33, 0.67, 0.05), with 6 O at 2.02 to 2.10 Å and 1 Nb at 2.49 Å.", "For the lowest interstitial, the limiting saddle, the other form and the other saddle, DFT's energy is that of a structure which the potential relaxed and DFT didn't, since DFT's forces on it were already small.", "On the potential's interstitial and saddle, r²SCAN found forces of 0.06 eV/Å (rms), so small that the energy to be gained by relaxing was only estimated.", "The easiest path, which crosses the crystal in the ab plane, takes 0.79 eV, by a calculation that rests partly on structures which only the potential relaxed.", "In the supercell the potential has 0.76 eV for the saddle that limits its own easiest path, and on the same structures, with no atom moved, a second potential, PET-OMat, has 0.85 eV.", "The search follows a limited number of forms and hops, and can miss a lower path. Of 8 candidate hops, 6 were followed to a saddle, and 1 of those proved to be several hops in a row."]}, "run_times": {"this_property": ["The learned potential PET-MAD, relaxations and nudged elastic bands for an interstitial's hops (81 atoms, at least 6 paths, minima and saddles relaxed again with 321 atoms): 8.4 min on 16 vCPUs (Intel Xeon).", "The learned potential PET-MAD, finite-difference Hessian to precondition DFT's steps, 4 runs (81 atoms): 55 to 65 s each on 4 vCPUs (Intel Xeon), summing to 4.0 min.", "r²SCAN single point, 4 runs (81 atoms, 1 k-point, charged cell): 11 to 13 s each on 4 vCPUs (AMD EPYC), summing to 48 s.", "Together these used 2.6 vCPU-hours."]}}